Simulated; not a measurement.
{"film": "amorphous In–Ga–Zn oxide (In:Ga:Zn = 3:1:1)", "defect": "one F in place of an O", "series": "F atoms in place of O in amorphous In–Ga–Zn oxide (In:Ga:Zn = 3:1:1), from site to site", "method": "Plane-wave PAW DFT in our DFT code, at the one k-point (¼, ¼, ¼) and at the film's own fixed lattice. r²SCAN found the structures, with the middle of a smooth cutoff at 330 eV in the searches and then at 540 eV. HSE06, DD-PBE0 and HISS are single points at those structures, at 510 eV. DD-PBE0 has 1/ε∞ = 0.26 of exact exchange, by the film's calculated ε∞, and HISS is a double range-separated hybrid. An even number of electrons was relaxed without spin, and then tested for a lower magnetic state in r²SCAN, but not in the hybrids. \"HSE06, relaxed\" is no single point, but has each structure converged again in HSE06. At each charge DFT relaxed starting structures about the site. Where a first round of those gave a form of the wanted sort, with an even number of electrons, a learned potential proposed more. The lowest form of that sort was taken, which needn't be the lowest in the cell. Where hops were searched, it then settled, step by step, into any lower minimum that it reaches with its charge kept, either over less than 0.2 eV or, if that minimum is no hop away, by a way no higher than its lowest hop. The film wasn't annealed about it. At +1 it's the ion F⁻ at the chosen O's site, or within 2.5 Å of it. At −1, r²SCAN searched for a form that traps two further electrons on metals, of which one lies within 4.2 Å of that site or of the ion. Where there is none, or the level (+1/−1) lies over the conduction edge, it's a shallow donor as far as this search shows, and any such trap is at most metastable. Its starts had the ion at or beside its site, so that form and level are for an ion that has had no time to diffuse away. Parting into a neutral vacancy and a distant ion is often lower, and is estimated apart, where both were calculated. That adds the vacancy's formation energy to that of the added ion that is its cell's lowest in r²SCAN, with no interaction or barrier. Charge 0 wasn't searched, since all three traps of one electron that we tested gave it to the band in a larger cell. A formation energy has the Fermi level at the same method's conduction edge, counts F from ½F₂ and O from ½O₂ at rest, and has Kumagai and Oba's correction for a charge's images. A level (q/q′) is the Fermi level at which those charges' lowest forms tie. Unless they say otherwise, levels are counted from the same method's conduction edge in the perfect cell, with its atoms at rest, so a positive one is in the band. The valence edge is that cell's highest filled level, and a level under it means that the holes would rather be in the band. Two charges' forms may lie at different places, and what is calculated from both then includes the energy of that move. The edges are from a 2×2×2 mesh through Γ. Electrons that spread over more than a quarter of the atoms are the band's, and give no value. Atoms' charges and spins, lengths and harmonic wavenumbers are r²SCAN's, the last with all but the defect's own atoms held. A free energy adds the ideal gases, those atoms' modes and an O₂'s spin states, less the chosen O's three modes for each O of the film that those atoms include or replace, and no other change in the film's vibrations or edges. To see whether the glass itself had relaxed, each of r²SCAN's forms was undone and relaxed, which can miss a gain. A form one hop away wasn't, and may include one. It's the end of a hop that was recorded, and others may end lower. In, Ga and Zn count as bonded to O, F or N within 2.65, 2.35 and 2.5 Å, and to Cl within 0.35 more. Two anions are bonded within 2.1 Å, or 2.3 with Cl. A metal's count of O leaves out an added O₂. Its bond to O is broken or made if it passes that length by 0.15 Å on both sides. Coordinates are in Å from the middle of the defect's anions, or from the O that has most of a lone hole, as are a form's distances to the chosen site and to other forms. The film's change leaves out any atom that is added or taken out, with its bonds.", "film's_making": "The film is modelled by 8 cubic, periodic and stoichiometric cells of 168 atoms, with no surface and no hydrogen of their own. A learned potential cooled each from a melt, at 10 K/ps from 1,900 to 700 K, at no pressure. r²SCAN relaxed the cells to zero pressure, though a cube keeps a shear stress of about 1 GPa, and aged them: it put a vacancy (neutral, and +2) or a proton at each O, or a hydride beside each metal atom, relaxed, undid that and relaxed again, and kept any form that was over 0.04 eV lower with no O–O or metal–metal bond. A wider search can still find lower ones. A sputtered or ALD film isn't made so, and its structure may differ.", "known_errors": "At 30 sites of ten such defects in three compositions, r²SCAN's search was repeated with up to twice the starts and other random shakes. Of their 55 forms, 51 kept their energy within 0.05 eV. The other four differed by 0.3 to 0.5 eV (20 to 35% of r²SCAN's mean gap), two each way, so a search can miss a lower form. The two that fell were among the five traps beside F or Cl, so the level (+1/−1) may well be too high, there by 0.15 eV. In cells four times as large, relaxed again in r²SCAN at the lower cutoff and with no new search, 55 formation energies moved by 0.13 eV, and 39 levels by 0.12 (root mean squares; both about 9% of that gap). Those of charged added O, of two holes and of two trapped electrons moved by up to 0.5. At the same structures, 16 r²SCAN levels differed in VASP by 0.04 eV, and 47 formation energies by 0.08 (root mean squares; 3 and 6% of that gap). From each method's conduction edge, 27 two-electron levels of added O, and of N, F or Cl in an O's place, lay on average 0.60 eV higher in r²SCAN than in the RPA with G₀W₀'s edge, and 0.42 higher in HSE06 (20 and 14% of G₀W₀'s gap). DD-PBE0's and HISS's differed from the RPA's by 2 and 4% of it (root mean squares).", "lab_check": "No energy or level of this defect in an amorphous film was compared with a measurement, so those and their trends with composition are unchecked. In crystals, the enthalpies of making ZnF₂ and GaF₃ from their metals' oxides and F₂, with O₂ given off, were compared with measured ones, at 298 K and with r²SCAN's harmonic modes. HSE06's were 2.5% off (0.05 eV for each F; a root mean square), within our bar of 0.2 eV, r²SCAN's and DD-PBE0's 3%, and HISS's 6%. In crystalline In₂O₃ and ZnO, r²SCAN's search found no form that traps further electrons. That agrees with measured films of In₂O₃ and (Mg,Zn)O, in which F is a shallow donor, though most of their F gives no carrier. HSE06's gap of amorphous InGaZnO₄ is 21% under measured ones, and DD-PBE0's and HISS's are 8 to 9% over.", "cell": {"atoms": "In42 Ga14 Zn14 O98", "side_Å": 13.0, "film's_density_g/cm³": 6.27}, "site": "cell 3, site 118 (In2Zn2), an O that was chosen at random, apart from its cell's others, though its defect then led to a lower form of the cell", "that_O_in_the_perfect_film": {"its_metals_(and_how_many_O_each_has)": "Zn at 1.96 Å (5 O), In at 2.13 Å (5 O), In at 2.23 Å (6 O), Zn at 2.41 Å (5 O)", "Bader_charge_e": -1.29, "electron's_potential_energy_over_the_mean_at_O_eV": 0.56, "atoms_within_3.5_Å_of_it_xyz": "O 0.00 0.00 0.00; Zn 1.34 0.53 1.33; In -2.05 0.48 -0.29; In 1.30 -1.55 -0.93; Zn -0.69 -1.47 1.79; O -0.52 -2.64 0.07; O 0.82 -0.68 2.79; O -2.43 -0.43 1.80; O 2.61 -1.44 0.76; O 0.69 2.97 -0.43; O -1.94 2.20 1.03; O -2.49 -1.08 -1.58; O 0.05 -1.77 -2.65; Ga -1.35 -2.50 -1.58; O 0.91 2.26 2.22; Ga -0.32 3.11 1.18; O 3.10 1.28 0.75; O 2.93 -0.43 -1.79"}, "cell's_gap_eV": {"r²SCAN": 1.13, "HSE06": 2.2, "DD-PBE0": 2.99, "HISS": 3.1, "HSE06, relaxed": 2.29}, "calculated_static_permittivity_in_the_correction": 13.9, "charges": [{"charge": "+1", "starting_structures": "26", "it_is": "a fluoride ion", "its_anions": [{"atom": "F", "its_metals_(and_how_many_O_each_has)": "Zn at 2.05 Å (4 O), In at 2.15 Å (4 O)", "Bader_charge_e": -0.8}], "from_the_chosen_site_Å": 0.24, "film's_change": {"furthest_move": "In by 0.82 Å", "move_over_0.5_Å": "1 In", "bonds_broken": "1 In–O", "bonds_made": "1 In–O"}, "atoms_within_3.5_Å_xyz": "F 0.00 0.00 0.00; Zn 1.58 0.15 1.29; In -2.13 0.24 -0.19; Zn -0.63 -1.79 1.91; O -0.35 -2.79 0.19; O 0.81 2.75 -0.40; O -1.85 1.96 1.06; O -2.28 -1.26 -1.55; O -2.31 -0.66 1.85; O 0.92 -0.94 2.77; Ga -0.19 2.82 1.22; O 1.05 1.91 2.20; O 2.65 -1.64 0.59; In 1.95 -2.15 -1.38; Ga -1.13 -2.68 -1.47; O 0.25 -2.03 -2.60; Ga 0.43 2.52 -2.21; O 1.27 1.11 -2.98; O 3.25 1.06 0.73", "its_own_atoms'_wavenumbers_cm⁻¹": [368, 212, 181], "formation_energy_eV": {"r²SCAN": -1.81, "HSE06": -1.67, "DD-PBE0": -1.33, "HISS": -1.33, "HSE06, relaxed": -1.62}, "of_which_the_images'_correction_in_r²SCAN_eV": 0.11, "to_add_for_a_free_energy_eV": {"against": "1 bar of F₂ and 0.2 bar of O₂", "100 °C": -0.06, "250 °C": -0.09, "400 °C": -0.12}}, {"charge": "−1", "starting_structures": "46, of which 37 shared their charge with a band, or had no bond to hold it", "it_is": "a fluoride ion, with two electrons trapped near it", "its_anions": [{"atom": "F", "its_metals_(and_how_many_O_each_has)": "Zn at 1.99 Å (4 O), In at 2.21 Å (5 O)", "Bader_charge_e": -0.82}], "trapped_electrons": {"of_the_highest_filled_level": "In with 4 O has 19% (and gains 0.60 e), Ga with 3 O has 17% (and gains 0.48 e)", "closest_of_those_metals": "In–Ga at 2.66 Å, against 3.81 in the perfect film"}, "from_the_chosen_site_Å": 0.54, "film's_change": {"furthest_move": "Ga by 1.18 Å", "move_over_0.5_Å": "1 Ga and 1 O", "bonds_broken": "1 In–O and 1 Ga–O", "bonds_made": "1 In–O"}, "atoms_within_3.5_Å_xyz": "F 0.00 0.00 0.00; Zn 1.03 0.46 1.64; In 1.01 -1.74 -0.91; Ga -0.78 1.81 -1.55; O -0.95 -2.52 0.30; O 2.14 -1.47 0.90; In -2.72 0.53 -0.24; O 0.07 2.83 -0.18; Zn -1.26 -1.53 2.08; O 0.51 1.19 -2.72; O 0.30 -0.74 2.95; O 2.62 1.31 0.88; O -0.47 -1.81 -2.44; O 2.56 -0.50 -1.73; O 0.36 2.12 2.50; Ga -1.87 -2.50 -1.33; Ga 1.91 2.85 0.09; Ga -0.84 3.04 1.47", "its_own_atoms'_wavenumbers_cm⁻¹": [342, 306, 153], "trapped_electrons'_Kohn–Sham_level_from_the_conduction_edge_eV": {"r²SCAN": -0.22, "HSE06": -0.8, "DD-PBE0": -1.54, "HISS": -1.36, "HSE06, relaxed": -0.95}, "formation_energy_eV": {"r²SCAN": 1.34, "HSE06": 1.13, "DD-PBE0": 0.79, "HISS": 0.82, "HSE06, relaxed": 1.09}, "of_which_the_images'_correction_in_r²SCAN_eV": 0.06, "to_add_for_a_free_energy_eV": {"against": "1 bar of F₂ and 0.2 bar of O₂", "100 °C": -0.06}}], "between_the_charges'_forms_in_r²SCAN_Å": {"+1 and −1": 0.7}, "levels_from_the_conduction_edge_eV": {"(+1/−1)": {"r²SCAN": 1.58, "HSE06": 1.4, "DD-PBE0": 1.06, "HISS": 1.08, "HSE06, relaxed": 1.36}}, "stablest_of_these_charges_at_the_conduction_edge,_before_any_hop": {"r²SCAN": "+1", "HSE06": "+1", "DD-PBE0": "+1", "HISS": "+1", "HSE06, relaxed": "+1"}, "those_methods_agree_on_it": true, "formation_energy_of_this_site's_bare_vacancy,_before_any_settling_elsewhere,_by_charge_eV": {"+2": {"r²SCAN": 2.61, "HSE06": 2.57, "DD-PBE0": 3.25, "HISS": 3.41, "HSE06, relaxed": 2.66}, "0": {"r²SCAN": 4.1, "HSE06": 3.9, "DD-PBE0": 3.95, "HISS": 4.42, "HSE06, relaxed": 3.89}}, "energy_of_filling_it_from_½F₂,_with_electrons_at_the_conduction_edge_eV": {"from charge 0 to +1": {"r²SCAN": -5.91, "HSE06": -5.56, "DD-PBE0": -5.28, "HISS": -5.75, "HSE06, relaxed": -5.51}, "from charge +2 to +1": {"r²SCAN": -4.42, "HSE06": -4.24, "DD-PBE0": -4.59, "HISS": -4.74, "HSE06, relaxed": -4.28}}, "if_it_parts_into_that_vacancy_and_a_distant_ion": {"added_ions_compared_in_this_cell": 2, "formation_energy_of_the_lowest_at_−1_eV": {"r²SCAN": -2.98, "HSE06": -2.9, "DD-PBE0": -3.26, "HISS": -3.53, "HSE06, relaxed": -2.93}, "its_sum_with_the_neutral_vacancy's_eV": {"r²SCAN": 1.12, "HSE06": 1.0, "DD-PBE0": 0.68, "HISS": 0.9, "HSE06, relaxed": 0.96}, "that_sum_over_the_searched_form_at_−1_eV": {"r²SCAN": -0.22, "HSE06": -0.14, "DD-PBE0": -0.11, "HISS": 0.07, "HSE06, relaxed": -0.13}, "level_(+1/−1)_with_that_sum,_from_the_conduction_edge_eV": {"r²SCAN": 1.46, "HSE06": 1.33, "DD-PBE0": 1.01, "HISS": 1.11, "HSE06, relaxed": 1.29}}, "repeats": [{"method": "Exact exchange with RPA correlation in our DFT code, on r²SCAN's orbitals, with a screening cutoff of 200 eV and at the same k-point and structures. The program warns of so coarse a mesh, but in one InGaZnO₄ cell a 2×2×2 one moved a level and two barriers of vacancies or H by under 0.01 eV (about 1% of a barrier). The gap and the edge are G₀W₀'s, on r²SCAN, with a 2×2×2 mesh and a screening cutoff of 100 eV, and the images' correction is r²SCAN's.", "cell's_gap_eV": 2.58, "level_(+1/−1)_from_the_conduction_edge_eV": 1.08}], "notes": ["Adding this defect and undoing it lowered the cell by 0.47 eV in r²SCAN, so the search began again from the lower cell, in which the chosen O may have moved, and all values are counted from that.", "At charge −1, in r²SCAN, the highest filled level lies over the conduction edge or within 0.3 eV of it, so in a larger cell the band may take its electrons.", "In r²SCAN, HSE06, DD-PBE0, HISS and relaxed HSE06 it's a shallow donor here, unless the ion can leave its site behind, and this form at −1 is at most metastable."], "note_on_the_runs": "A run of rough relaxations has up to four, with the time of all and the steps of the longest.", "run_times": ["rough r²SCAN relaxations of a search, in our DFT code, 56 runs (168 atoms): 101 to 1,549 s each on 4 vCPUs (AMD EPYC, Intel Xeon).", "relaxations with a learned potential, and not DFT, 2 runs (168 atoms): 6 to 7 s each on one shared H100.", "r²SCAN relaxation and single point, in our DFT code, 5 runs (168 atoms): 189 to 320 s each on 8 vCPUs (AMD EPYC, Intel Xeon).", "single points in HSE06, DD-PBE0, HISS, with the search for lower states, in our DFT code, 4 runs (168 atoms): 39 to 65 s each on one H100.", "HSE06 relaxation and single point, in our DFT code, 4 runs (168 atoms): 28 to 31 s each on one H100.", "r²SCAN force constants by finite differences, in our DFT code, 5 runs (168 atoms): 181 to 412 s each on 8 vCPUs (AMD EPYC, Intel Xeon).", "the molecule F₂ in each method, with its modes, in our DFT code (2 atoms): 148 s on 8 vCPUs (AMD EPYC).", "the molecule O₂ in each method, in our DFT code (2 atoms): 46 s on one H200.", "single point with r²SCAN, then GW, in our DFT code (168 atoms): 43 s on one H100.", "single point with r²SCAN, then the RPA, in our DFT code, 2 runs (168 atoms): 98 to 103 s each on one H100.", "rough r²SCAN relaxations of a search, in our DFT code (168 atoms): 112 s on 8 vCPUs (Intel Xeon).", "single points in r²SCAN, HSE06, DD-PBE0, HISS, with the search for lower states, in our DFT code (168 atoms): 128 s on one H100.", "single points in HSE06, with the search for lower states, in our DFT code (168 atoms): 39 s on one H100."]}